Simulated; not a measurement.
{"formula": "La4AuGeO", "space_group": "Cmcm", "property": "relaxed structure and formation energy", "method": {"name": "r²SCAN", "program": "our DFT code", "known_error": "On alloys and other crystals with few anions or none in our tests, it missed measured formation enthalpies by 0.05 eV per atom and volumes by 1.5% on average. Its competing phases and elements may have used any of our builds. Put on one zero, their energies agreed within 0.13 meV per atom in nine of ten, but about one magnetic run in fifty ended in another state."}, "notes": ["A learned potential took the relaxation's first steps, and DFT finished it. No distortion of lower symmetry was looked for, except any that an order of spins or orbitals brings, so the crystal may be unstable against one.", "The values with spin–orbit coupling rest on a further run, with no atom moved. All the others leave it out. In our tests on six compounds, our DFT code and VASP differed by 0.01 eV per atom on average in the coupling's effect on the formation energy.", "The hull is built from a list of measured and predicted phases of these elements, in the same method. Most of those were relaxed by a learned potential and then loosely by DFT, which in a few left the potential's cell as it was.", "In our tests the cohesive energies of 22 transition metals missed by 0.4 eV per atom on average, and a compound carries its elements' errors in proportion.", "The states at the Fermi level are averaged over about 0.1 eV.", "A label such as La1 counts that element's sites, in the structure's order.", "The formation energy is relative to double hcp La, fcc Au, diamond Ge and O₂ molecules.", "Our list of phases has no other structure of this formula, so none was compared."], "values": {"formation_energy_eV_per_atom": -1.405, "energy_above_hull_meV_per_atom": 68, "cohesive_energy_eV_per_atom": 5.1, "band_gap_eV": 0.0, "states_at_fermi_level_per_eV_per_atom": 0.56, "unenhanced_sommerfeld_coefficient_mJ_per_K2_per_mol_of_atoms": 1.31, "density_g_per_cm3": 7.35, "volume_Å3_per_atom": 27.15, "magnetic_order": "none", "formation_energy_with_spin_orbit_eV_per_atom": -1.415, "band_gap_with_spin_orbit_eV": 0.0, "states_at_fermi_level_with_spin_orbit_per_eV_per_atom": 0.56, "dimensions_of_bonding": 3, "is_polar": false, "nearest_neighbours_Å": {"La–O": 2.44, "La–Au": 2.93, "La–Ge": 3.0}, "neighbours": {"La1": "3 Au (1 at 2.93 and 2 at 3.55 Å), 1 O at 2.93 Å, 2 Ge at 3.55 Å and 8 La (4 at 3.83, 2 at 4.03 and 2 at 4.08 Å)", "La2": "1 O at 2.88 Å, 3 Ge (1 at 3.00 and 2 at 3.53 Å), 2 Au at 3.53 Å and 4 La at 3.76 Å", "La3": "2 O at 2.44 Å (180° apart), 2 Au at 3.22 Å, 2 Ge at 3.23 Å and 8 La (4 at 3.45, 2 at 3.76 and 2 at 3.83 Å)", "Au": "9 La at 2.93 to 3.55 Å", "Ge": "9 La at 3.00 to 3.55 Å", "O": "6 La (4 at 2.44, 1 at 2.88 and 1 at 2.93 Å) [OLa₆ octahedron, uneven bonds]"}, "lowest_mixture_of_other_formulas": [{"formula": "La2Au", "space_group": "Pnma", "share_of_atoms": 0.429, "formation_energy_eV_per_atom": -0.632, "structure_is_from": "the Materials Project"}, {"formula": "La4Ge3", "space_group": "I-43d", "share_of_atoms": 0.333, "formation_energy_eV_per_atom": -0.974, "structure_is_by_analogy": true}, {"formula": "La2O3", "space_group": "P-3m1", "share_of_atoms": 0.238, "formation_energy_eV_per_atom": -3.683, "structure_is_from": "the Materials Project"}], "energy_above_that_mixture_meV_per_atom": 68}, "structure": {"cell": {"a": 6.902, "b": 15.969, "c": 6.895}, "sites": [["La", "4c", 0, 0.0652, 0.25], ["La", "4c", 0, 0.4294, 0.25], ["La", "8d", 0.25, 0.25, 0], ["Au", "4c", 0, 0.8821, 0.25], ["Ge", "4c", 0, 0.6171, 0.25], ["O", "4c", 0, 0.2488, 0.25]], "relaxed_in": "r²SCAN", "before_relaxation": {"source": "a calculated one from the Alexandria database", "space_group": "Cmcm", "cell": {"a": 6.897, "b": 16.022, "c": 6.911}, "sites": [["La", "4c", 0, 0.067, 0.25], ["La", "4c", 0, 0.4298, 0.25], ["La", "8d", 0.25, 0.25, 0], ["Au", "4c", 0, 0.8829, 0.25], ["Ge", "4c", 0, 0.6174, 0.25], ["O", "4c", 0, 0.2456, 0.25]]}}, "notes_on_the_results": {"notes": ["No lower state came from starting with parallel or opposed spins. The first, coarse run had moments, which died in the relaxation."]}, "run_times": {"relaxation_and_ground_state": ["The learned potential PET-MAD, first guess at the structure, which DFT may not use (14 atoms): 15 s on 4 vCPUs (AMD EPYC).", "Our DFT code, r²SCAN single point, 3 runs (14 atoms): from 25 s (96 k-points, light settings) to 54 s (36 k-points, spin-polarised) on 4 vCPUs (Intel Xeon), summing to 2.0 min.", "Our DFT code, r²SCAN single point, 9 runs: from 9 s to 36 s (both of those: 14 atoms, 90 k-points, spin-polarised, light settings) on 16 vCPUs, summing to 3.0 min.", "Our DFT code, r²SCAN relaxation (14 atoms, 120 k-points, spin-polarised, 6 steps): 26 s on 16 vCPUs (AMD EPYC).", "Our DFT code, r²SCAN single point with band energies (14 atoms, 120 k-points, bands at 127 k-points): 28 s on 16 vCPUs (Intel Xeon).", "Our DFT code, r²SCAN single point with density of states (14 atoms, 75 k-points, 600-point k-mesh for the density of states): 10 s on 16 vCPUs (AMD EPYC).", "Our DFT code, r²SCAN+SOC single point with density of states (14 atoms, 75 k-points, 600-point k-mesh for the density of states): 79 s on 16 vCPUs (AMD EPYC).", "Together these used 95 vCPU-minutes."]}}